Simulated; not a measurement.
{"material": "amorphous Zr₀.₈Sc₀.₂O₁.₉ on 4H-SiC", "family": "amorphous insulators on GaN and silicon carbide", "design": {"channel": "4H-SiC", "host": "Zr", "guest": "Sc", "share": 0.2, "nitrogen": 0}, "what": "one periodic stack of amorphous Zr₀.₈Sc₀.₂O₁.₉ and 4H-SiC(0001), with two interfaces", "formula": "Sc6Zr24C120H24O69Si120", "method": "Quenched from the melt with the learned potential PET-MAD, and partly relaxed in r²SCAN with the channel's inner planes held. The barriers use this stack's line-up, HSE06 edges for the channel, and dielectric-dependent PBE0 edges for the vibrating glass. The channel is two mirrored halves, whose backs are capped with hydrogen and face each other across a gap.", "check_against_measurements": {"summary": "Barriers for holes were compared with 18 photoemission values from three groups, mostly of simple oxides on GaN. A change of insulator within one group's values was 0.63 eV off, against 1.03 eV for predicting no change, but among the metal oxides alone it was hardly better than predicting no change. Barriers for electrons failed the same check (1.6 eV off, no better than no change), and oxynitrides, the interface's own dipole and the other properties are unchecked.", "properties": {"barrier for holes": {"bar": "missed, with an error in a change of 0.63 eV, where 0.5 was allowed and predicting no change gives 1.03", "least_change_taken_as_resolved": "0.65 eV"}}, "failed": {"barrier for electrons": "an error in a change of 1.63 eV, against a bar of 0.50 and 1.60 for predicting no change"}}, "known_limit": "Against 12 measured cases on GaN and SiC, ten of this method's conduction edges were within about 0.8 eV, as often high as low. MgO's was about 3 eV too low, and that of an oxide of Al and Ti 1.5 eV too high. So a change in the barrier for electrons between insulators was no better than predicting none.", "caveats": ["By our own rule, a cell is partly crystallised if its cations' strongest Bragg peak is over half a perfect crystal's. Glassy ones have 0.15 to 0.4 of it, and some lie between.", "The hybrid's gaps of these glasses can miss those of real films by about 2 eV either way. Silica's is 9.9 eV against a measured 8.9 (Afanas'ev and Stesmans, 2000), and MgO's barriers on GaN are 2.3 eV for holes and 0.1 for electrons, against a measured 1.2 and 2.8 (Supardan and colleagues, 2019)."], "quench_ps": 13.8, "partly_crystallised": false, "strongest_bragg_peak_of_the_cations": 0.367, "barriers_ev": {"electrons": 0.446, "holes": 2.141}, "r2scan_gap_at_one_k_point_ev": 2.716, "largest_force_left_ev_angstrom": 0.05, "structure_from_learned_potential": {"lattice_angstrom": [[9.228, 5.328, 0.0], [-9.228, 5.328, 0.0], [0.0, 0.0, 43.445]], "sites_fractional": [["Si", 0.9999, 0.5016, 0.6305], ["Si", 0.1653, 0.8353, 0.629], ["Si", 0.0043, 0.0057, 0.6304], ["Si", 0.1664, 0.3367, 0.6336], ["Si", 0.3307, 0.6687, 0.6335], ["Si", 0.3358, 0.1705, 0.6311], ["Si", 0.5046, 0.5023, 0.632], ["Si", 0.669, 0.8326, 0.6321], ["Si", 0.4995, 0.001, 0.6286], ["Si", 0.6694, 0.3353, 0.6297], ["Si", 0.8386, 0.6724, 0.63], ["Si", 0.8312, 0.1666, 0.6298], ["C", 0.1675, 0.6685, 0.6161], ["C", 0.3334, 0.002, 0.6157], ["C", 0.1689, 0.1722, 0.6168], ["C", 0.3344, 0.5027, 0.6189], ["C", 0.5007, 0.8322, 0.6177], ["C", 0.502, 0.3359, 0.6164], ["C", 0.6691, 0.6687, 0.6165], ["C", 0.8338, 0.0001, 0.6167], ["C", 0.6666, 0.1669, 0.615], ["C", 0.8351, 0.5038, 0.6161], ["C", 0.0018, 0.8387, 0.6154], ["C", 1.0, 0.3335, 0.6169], ["Si", 0.1671, 0.6668, 0.5729], ["Si", 0.3332, 0.0006, 0.5725], ["Si", 0.167, 0.1682, 0.5732], ["Si", 0.3332, 0.5004, 0.5741], ["Si", 0.4999, 0.8323, 0.5734], ["Si", 0.5001, 0.334, 0.573], ["Si", 0.6669, 0.667, 0.5731], ["Si", 0.8332, 0.9997, 0.573], ["Si", 0.6667, 0.1667, 0.5722], ["Si", 0.8336, 0.5008, 0.5728], ["Si", 0.0001, 0.8343, 0.5724], ["Si", 0.0003, 0.3332, 0.5732], ["C", 0.1667, 0.5, 0.5585], ["C", 0.3333, 0.8333, 0.5585], ["C", 0.1667, 1.0, 0.5585], ["C", 0.3333, 0.3333, 0.5585], ["C", 0.5, 0.6667, 0.5585], ["C", 0.5, 0.1667, 0.5585], ["C", 0.6667, 0.5, 0.5585], ["C", 0.8333, 0.8333, 0.5585], ["C", 0.6667, 1.0, 0.5585], ["C", 0.8333, 0.3333, 0.5585], ["C", 0.0, 0.6667, 0.5585], ["C", 0.0, 0.1667, 0.5585], ["Si", 0.1667, 0.5, 0.5149], ["Si", 0.3333, 0.8333, 0.5149], ["Si", 0.1667, 1.0, 0.5149], ["Si", 0.3333, 0.3333, 0.5149], ["Si", 0.5, 0.6667, 0.5149], ["Si", 0.5, 0.1667, 0.5149], ["Si", 0.6667, 0.5, 0.5149], ["Si", 0.8333, 0.8333, 0.5149], ["Si", 0.6667, 1.0, 0.5149], ["Si", 0.8333, 0.3333, 0.5149], ["Si", 0.0, 0.6667, 0.5149], ["Si", 0.0, 0.1667, 0.5149], ["C", 0.1667, 0.6667, 0.5003], ["C", 0.3333, 0.0, 0.5003], ["C", 0.1667, 0.1667, 0.5003], ["C", 0.3333, 0.5, 0.5003], ["C", 0.5, 0.8333, 0.5003], ["C", 0.5, 0.3333, 0.5003], ["C", 0.6667, 0.6667, 0.5003], ["C", 0.8333, 0.0, 0.5003], ["C", 0.6667, 0.1667, 0.5003], ["C", 0.8333, 0.5, 0.5003], ["C", 0.0, 0.8333, 0.5003], ["C", 0.0, 0.3333, 0.5003], ["Si", 0.1667, 0.6667, 0.4569], ["Si", 0.3333, 0.0, 0.4569], ["Si", 0.1667, 0.1667, 0.4569], ["Si", 0.3333, 0.5, 0.4569], ["Si", 0.5, 0.8333, 0.4569], ["Si", 0.5, 0.3333, 0.4569], ["Si", 0.6667, 0.6667, 0.4569], ["Si", 0.8333, 0.0, 0.4569], ["Si", 0.6667, 0.1667, 0.4569], ["Si", 0.8333, 0.5, 0.4569], ["Si", 0.0, 0.8333, 0.4569], ["Si", 0.0, 0.3333, 0.4569], ["C", 1.0, 0.5, 0.4425], ["C", 0.1667, 0.8333, 0.4425], ["C", 0.0, 0.0, 0.4425], ["C", 0.1667, 0.3333, 0.4425], ["C", 0.3333, 0.6667, 0.4425], ["C", 0.3333, 0.1667, 0.4425], ["C", 0.5, 0.5, 0.4425], ["C", 0.6667, 0.8333, 0.4425], ["C", 0.5, 1.0, 0.4425], ["C", 0.6667, 0.3333, 0.4425], ["C", 0.8333, 0.6667, 0.4425], ["C", 0.8333, 0.1667, 0.4425], ["Si", 1.0, 0.5, 0.399], ["Si", 0.1667, 0.8333, 0.399], ["Si", 0.0, 0.0, 0.399], ["Si", 0.1667, 0.3333, 0.399], ["Si", 0.3333, 0.6667, 0.399], ["Si", 0.3333, 0.1667, 0.399], ["Si", 0.5, 0.5, 0.399], ["Si", 0.6667, 0.8333, 0.399], ["Si", 0.5, 1.0, 0.399], ["Si", 0.6667, 0.3333, 0.399], ["Si", 0.8333, 0.6667, 0.399], ["Si", 0.8333, 0.1667, 0.399], ["C", 0.1667, 0.6667, 0.3844], ["C", 0.3333, 0.0, 0.3844], ["C", 0.1667, 0.1667, 0.3844], ["C", 0.3333, 0.5, 0.3844], ["C", 0.5, 0.8333, 0.3844], ["C", 0.5, 0.3333, 0.3844], ["C", 0.6667, 0.6667, 0.3844], ["C", 0.8333, 0.0, 0.3844], ["C", 0.6667, 0.1667, 0.3844], ["C", 0.8333, 0.5, 0.3844], ["C", 0.0, 0.8333, 0.3844], ["C", 0.0, 0.3333, 0.3844], ["H", 0.1667, 0.6667, 0.3598], ["H", 0.3333, 0.0, 0.3598], ["H", 0.1667, 0.1667, 0.3598], ["H", 0.3333, 0.5, 0.3598], ["H", 0.5, 0.8333, 0.3598], ["H", 0.5, 0.3333, 0.3598], ["H", 0.6667, 0.6667, 0.3598], ["H", 0.8333, 0.0, 0.3598], ["H", 0.6667, 0.1667, 0.3598], ["H", 0.8333, 0.5, 0.3598], ["H", 0.0, 0.8333, 0.3598], ["H", 0.0, 0.3333, 0.3598], ["Si", 0.9982, 0.4996, 0.0004], ["Si", 0.1617, 0.8348, 0.9982], ["Si", 0.9967, 0.9989, 0.9996], ["Si", 0.1668, 0.3336, 0.001], ["Si", 0.3313, 0.6703, 0.0002], ["Si", 0.3333, 0.1676, 0.9989], ["Si", 0.4971, 0.5034, 0.9984], ["Si", 0.6645, 0.835, 0.0006], ["Si", 0.4991, 0.0021, 0.9993], ["Si", 0.6654, 0.3337, 0.0019], ["Si", 0.8309, 0.6673, 0.9996], ["Si", 0.831, 0.1664, 0.0002], ["C", 0.1638, 0.6684, 0.0137], ["C", 0.3307, 0.9995, 0.0134], ["C", 0.1658, 0.1655, 0.0138], ["C", 0.3325, 0.503, 0.0143], ["C", 0.498, 0.8353, 0.0144], ["C", 0.4983, 0.3363, 0.0138], ["C", 0.6645, 0.6672, 0.0138], ["C", 0.832, 0.001, 0.0146], ["C", 0.6654, 0.1668, 0.0149], ["C", 0.8328, 0.5015, 0.0145], ["C", 0.9972, 0.8331, 0.0142], ["C", 0.9983, 0.3334, 0.0145], ["Si", 0.1662, 0.6672, 0.0576], ["Si", 0.3326, 0.9997, 0.0573], ["Si", 0.1666, 0.166, 0.0576], ["Si", 0.3336, 0.5008, 0.0578], ["Si", 0.4996, 0.8338, 0.0579], ["Si", 0.4993, 0.334, 0.0577], ["Si", 0.6662, 0.6665, 0.0576], ["Si", 0.8332, 0.0002, 0.058], ["Si", 0.6664, 0.1663, 0.0582], ["Si", 0.8336, 0.5006, 0.0581], ["Si", 0.9997, 0.8334, 0.0577], ["Si", 0.9995, 0.3333, 0.058], ["C", 0.1667, 0.5, 0.0723], ["C", 0.3333, 0.8333, 0.0723], ["C", 0.1667, 1.0, 0.0723], ["C", 0.3333, 0.3333, 0.0723], ["C", 0.5, 0.6667, 0.0723], ["C", 0.5, 0.1667, 0.0723], ["C", 0.6667, 0.5, 0.0723], ["C", 0.8333, 0.8333, 0.0723], ["C", 0.6667, 1.0, 0.0723], ["C", 0.8333, 0.3333, 0.0723], ["C", 0.0, 0.6667, 0.0723], ["C", 0.0, 0.1667, 0.0723], ["Si", 0.1667, 0.5, 0.1159], ["Si", 0.3333, 0.8333, 0.1159], ["Si", 0.1667, 1.0, 0.1159], ["Si", 0.3333, 0.3333, 0.1159], ["Si", 0.5, 0.6667, 0.1159], ["Si", 0.5, 0.1667, 0.1159], ["Si", 0.6667, 0.5, 0.1159], ["Si", 0.8333, 0.8333, 0.1159], ["Si", 0.6667, 1.0, 0.1159], ["Si", 0.8333, 0.3333, 0.1159], ["Si", 0.0, 0.6667, 0.1159], ["Si", 0.0, 0.1667, 0.1159], ["C", 0.1667, 0.6667, 0.1304], ["C", 0.3333, 0.0, 0.1304], ["C", 0.1667, 0.1667, 0.1304], ["C", 0.3333, 0.5, 0.1304], ["C", 0.5, 0.8333, 0.1304], ["C", 0.5, 0.3333, 0.1304], ["C", 0.6667, 0.6667, 0.1304], ["C", 0.8333, 0.0, 0.1304], ["C", 0.6667, 0.1667, 0.1304], ["C", 0.8333, 0.5, 0.1304], ["C", 0.0, 0.8333, 0.1304], ["C", 0.0, 0.3333, 0.1304], ["Si", 0.1667, 0.6667, 0.1739], ["Si", 0.3333, 0.0, 0.1739], ["Si", 0.1667, 0.1667, 0.1739], ["Si", 0.3333, 0.5, 0.1739], ["Si", 0.5, 0.8333, 0.1739], ["Si", 0.5, 0.3333, 0.1739], ["Si", 0.6667, 0.6667, 0.1739], ["Si", 0.8333, 0.0, 0.1739], ["Si", 0.6667, 0.1667, 0.1739], ["Si", 0.8333, 0.5, 0.1739], ["Si", 0.0, 0.8333, 0.1739], ["Si", 0.0, 0.3333, 0.1739], ["C", 1.0, 0.5, 0.1882], ["C", 0.1667, 0.8333, 0.1882], ["C", 0.0, 0.0, 0.1882], ["C", 0.1667, 0.3333, 0.1882], ["C", 0.3333, 0.6667, 0.1882], ["C", 0.3333, 0.1667, 0.1882], ["C", 0.5, 0.5, 0.1882], ["C", 0.6667, 0.8333, 0.1882], ["C", 0.5, 1.0, 0.1882], ["C", 0.6667, 0.3333, 0.1882], ["C", 0.8333, 0.6667, 0.1882], ["C", 0.8333, 0.1667, 0.1882], ["Si", 1.0, 0.5, 0.2318], ["Si", 0.1667, 0.8333, 0.2318], ["Si", 0.0, 0.0, 0.2318], ["Si", 0.1667, 0.3333, 0.2318], ["Si", 0.3333, 0.6667, 0.2318], ["Si", 0.3333, 0.1667, 0.2318], ["Si", 0.5, 0.5, 0.2318], ["Si", 0.6667, 0.8333, 0.2318], ["Si", 0.5, 1.0, 0.2318], ["Si", 0.6667, 0.3333, 0.2318], ["Si", 0.8333, 0.6667, 0.2318], ["Si", 0.8333, 0.1667, 0.2318], ["C", 0.1667, 0.6667, 0.2463], ["C", 0.3333, 0.0, 0.2463], ["C", 0.1667, 0.1667, 0.2463], ["C", 0.3333, 0.5, 0.2463], ["C", 0.5, 0.8333, 0.2463], ["C", 0.5, 0.3333, 0.2463], ["C", 0.6667, 0.6667, 0.2463], ["C", 0.8333, 0.0, 0.2463], ["C", 0.6667, 0.1667, 0.2463], ["C", 0.8333, 0.5, 0.2463], ["C", 0.0, 0.8333, 0.2463], ["C", 0.0, 0.3333, 0.2463], ["H", 0.1667, 0.6667, 0.271], ["H", 0.3333, 0.0, 0.271], ["H", 0.1667, 0.1667, 0.271], ["H", 0.3333, 0.5, 0.271], ["H", 0.5, 0.8333, 0.271], ["H", 0.5, 0.3333, 0.271], ["H", 0.6667, 0.6667, 0.271], ["H", 0.8333, 0.0, 0.271], ["H", 0.6667, 0.1667, 0.271], ["H", 0.8333, 0.5, 0.271], ["H", 0.0, 0.8333, 0.271], ["H", 0.0, 0.3333, 0.271], ["O", 0.3947, 0.5234, 0.8035], ["O", 0.8934, 0.3814, 0.9084], ["Zr", 0.8612, 0.8838, 0.8007], ["O", 0.833, 0.1655, 0.962], ["Zr", 0.64, 0.7581, 0.8698], ["O", 0.5634, 0.6287, 0.7376], ["O", 0.3289, 0.6794, 0.962], ["O", 0.4687, 0.5478, 0.8826], ["O", 0.8227, 0.3396, 0.7837], ["O", 0.9798, 0.806, 0.7833], ["O", 0.8552, 0.6919, 0.6677], ["O", 0.548, 0.1224, 0.7803], ["Zr", 0.3968, 0.1366, 0.7471], ["O", 0.4933, 0.0004, 0.6669], ["O", 0.5264, 0.803, 0.9077], ["Zr", 0.1808, 0.8551, 0.7963], ["O", 0.0143, 0.1588, 0.7253], ["Zr", 0.916, 0.2211, 0.7587], ["O", 0.3353, 0.2806, 0.7326], ["Sc", 0.7348, 0.2672, 0.8756], ["O", 0.137, 0.6933, 0.7181], ["O", 0.3772, 0.0902, 0.8948], ["O", 0.2037, 0.5073, 0.9155], ["O", 0.3169, 0.6777, 0.6716], ["O", 0.6207, 0.0872, 0.9072], ["O", 0.7716, 0.4002, 0.8382], ["O", 0.8547, 0.8466, 0.718], ["O", 0.8123, 0.1494, 0.668], ["O", 0.8218, 0.5973, 0.7229], ["Sc", 0.1948, 0.1778, 0.6974], ["O", 0.7776, 0.8111, 0.9084], ["O", 0.7791, 0.0043, 0.7804], ["O", 0.3515, 0.1722, 0.9614], ["O", 0.6386, 0.3575, 0.9057], ["O", 0.0644, 0.9767, 0.8902], ["Sc", 0.7561, 0.4258, 0.7492], ["O", 0.4554, 0.9906, 0.7262], ["O", 0.2717, 0.0588, 0.7832], ["O", 0.1915, 0.9845, 0.7188], ["Zr", 0.9541, 0.1062, 0.8662], ["Zr", 0.1158, 0.4943, 0.7044], ["O", 0.6679, 0.3333, 0.9639], ["Zr", 0.0206, 0.3268, 0.9338], ["Zr", 0.3182, 0.6602, 0.8141], ["O", 0.6011, 0.2752, 0.7247], ["Zr", 0.8495, 0.0123, 0.6986], ["O", 0.1626, 0.3396, 0.672], ["O", 0.2483, 0.916, 0.8394], ["O", 0.1101, 0.6303, 0.8074], ["O", 0.5624, 0.1217, 0.8473], ["Zr", 0.4036, 0.4638, 0.7577], ["O", 0.7262, 0.0685, 0.7264], ["Sc", 0.5665, 0.9671, 0.764], ["O", 0.3331, 0.1735, 0.6681], ["O", 0.1826, 0.2422, 0.8693], ["O", 0.1576, 0.8372, 0.6667], ["O", 0.4641, 0.7816, 0.8461], ["O", 0.0057, 0.5004, 0.6674], ["O", 0.659, 0.8404, 0.9631], ["O", 0.9231, 0.373, 0.7273], ["O", 0.5297, 0.5162, 0.6693], ["O", 0.5571, 0.3791, 0.776], ["Zr", 0.9706, 0.8512, 0.9277], ["O", 0.2494, 0.4898, 0.7379], ["O", 0.165, 0.3338, 0.9638], ["Zr", 0.4584, 0.935, 0.8765], ["O", 0.9315, 0.1317, 0.9121], ["O", 0.28, 0.8091, 0.8975], ["O", 0.5115, 0.0185, 0.9617], ["O", 0.1467, 0.8287, 0.9602], ["O", 0.9858, 0.9847, 0.9621], ["Zr", 0.5834, 0.2719, 0.8145], ["O", 0.7184, 0.7406, 0.8293], ["Zr", 0.013, 0.7879, 0.705], ["Zr", 0.7203, 0.9794, 0.9283], ["O", 0.0055, 0.0153, 0.8301], ["O", 0.0104, 0.0178, 0.6688], ["O", 0.683, 0.8302, 0.6707], ["O", 0.3645, 0.8224, 0.7828], ["Zr", 0.9725, 0.4145, 0.8199], ["O", 0.0494, 0.3121, 0.7928], ["O", 0.4875, 0.5159, 0.9605], ["O", 0.6776, 0.3228, 0.6664], ["O", 0.9751, 0.6716, 0.9124], ["Zr", 0.2421, 0.0757, 0.8631], ["O", 0.8294, 0.6599, 0.9616], ["O", 0.1938, 0.4894, 0.8425], ["O", 0.4058, 0.2723, 0.8368], ["Sc", 0.1655, 0.6872, 0.9303], ["Zr", 0.8109, 0.4881, 0.9319], ["Zr", 0.6432, 0.1619, 0.6948], ["O", 0.9115, 0.2603, 0.8535], ["Zr", 0.4113, 0.5996, 0.9291], ["O", 0.9928, 0.4923, 0.9615], ["Zr", 0.6785, 0.6484, 0.6998], ["Zr", 0.5016, 0.1725, 0.9339], ["O", 0.7337, 0.9745, 0.8691], ["Zr", 0.3361, 0.4162, 0.8491], ["Sc", 0.3175, 0.8488, 0.6946]]}, "structure_after_r2scan": {"lattice_angstrom": [[9.228, 5.328, 0.0], [-9.228, 5.328, 0.0], [0.0, 0.0, 43.445]], "sites_fractional": [["Si", 0.9999, 0.4996, 0.6306], ["Si", 0.165, 0.8329, 0.629], ["Si", 0.0049, 0.0041, 0.6303], ["Si", 0.1667, 0.3348, 0.6333], ["Si", 0.3307, 0.6662, 0.633], ["Si", 0.3356, 0.1687, 0.6311], ["Si", 0.5044, 0.5004, 0.6319], ["Si", 0.6688, 0.8307, 0.632], ["Si", 0.4989, 0.9992, 0.6287], ["Si", 0.6688, 0.333, 0.6301], ["Si", 0.8383, 0.6699, 0.6299], ["Si", 0.8314, 0.1648, 0.6299], ["C", 0.1672, 0.6665, 0.6161], ["C", 0.3329, 0.0003, 0.6159], ["C", 0.1691, 0.1706, 0.6167], ["C", 0.3347, 0.5009, 0.6187], ["C", 0.5007, 0.831, 0.6178], ["C", 0.5021, 0.3343, 0.6165], ["C", 0.669, 0.6671, 0.6165], ["C", 0.8341, 0.9987, 0.6169], ["C", 0.6665, 0.1652, 0.6153], ["C", 0.8347, 0.5014, 0.6163], ["C", 0.0017, 0.8367, 0.6156], ["C", 0.9998, 0.3319, 0.617], ["Si", 0.167, 0.6664, 0.5729], ["Si", 0.3331, 0.0002, 0.5726], ["Si", 0.1671, 0.1679, 0.5732], ["Si", 0.3333, 0.5, 0.574], ["Si", 0.5, 0.8321, 0.5734], ["Si", 0.5002, 0.3336, 0.5731], ["Si", 0.6669, 0.6667, 0.573], ["Si", 0.8333, 0.9994, 0.573], ["Si", 0.6666, 0.1664, 0.5723], ["Si", 0.8335, 0.5003, 0.5729], ["Si", 0.0002, 0.834, 0.5724], ["Si", 0.0002, 0.3328, 0.5732], ["C", 0.1667, 0.5, 0.5585], ["C", 0.3333, 0.8333, 0.5585], ["C", 0.1667, 1.0, 0.5585], ["C", 0.3333, 0.3333, 0.5585], ["C", 0.5, 0.6667, 0.5585], ["C", 0.5, 0.1667, 0.5585], ["C", 0.6667, 0.5, 0.5585], ["C", 0.8333, 0.8333, 0.5585], ["C", 0.6667, 1.0, 0.5585], ["C", 0.8333, 0.3333, 0.5585], ["C", 0.0, 0.6667, 0.5585], ["C", 0.0, 0.1667, 0.5585], ["Si", 0.1667, 0.5, 0.5149], ["Si", 0.3333, 0.8333, 0.5149], ["Si", 0.1667, 1.0, 0.5149], ["Si", 0.3333, 0.3333, 0.5149], ["Si", 0.5, 0.6667, 0.5149], ["Si", 0.5, 0.1667, 0.5149], ["Si", 0.6667, 0.5, 0.5149], ["Si", 0.8333, 0.8333, 0.5149], ["Si", 0.6667, 1.0, 0.5149], ["Si", 0.8333, 0.3333, 0.5149], ["Si", 0.0, 0.6667, 0.5149], ["Si", 0.0, 0.1667, 0.5149], ["C", 0.1667, 0.6667, 0.5003], ["C", 0.3333, 0.0, 0.5003], ["C", 0.1667, 0.1667, 0.5003], ["C", 0.3333, 0.5, 0.5003], ["C", 0.5, 0.8333, 0.5003], ["C", 0.5, 0.3333, 0.5003], ["C", 0.6667, 0.6667, 0.5003], ["C", 0.8333, 0.0, 0.5003], ["C", 0.6667, 0.1667, 0.5003], ["C", 0.8333, 0.5, 0.5003], ["C", 0.0, 0.8333, 0.5003], ["C", 0.0, 0.3333, 0.5003], ["Si", 0.1667, 0.6667, 0.4569], ["Si", 0.3333, 0.0, 0.4569], ["Si", 0.1667, 0.1667, 0.4569], ["Si", 0.3333, 0.5, 0.4569], ["Si", 0.5, 0.8333, 0.4569], ["Si", 0.5, 0.3333, 0.4569], ["Si", 0.6667, 0.6667, 0.4569], ["Si", 0.8333, 0.0, 0.4569], ["Si", 0.6667, 0.1667, 0.4569], ["Si", 0.8333, 0.5, 0.4569], ["Si", 0.0, 0.8333, 0.4569], ["Si", 0.0, 0.3333, 0.4569], ["C", 1.0, 0.5, 0.4425], ["C", 0.1667, 0.8333, 0.4425], ["C", 0.0, 0.0, 0.4425], ["C", 0.1667, 0.3333, 0.4425], ["C", 0.3333, 0.6667, 0.4425], ["C", 0.3333, 0.1667, 0.4425], ["C", 0.5, 0.5, 0.4425], ["C", 0.6667, 0.8333, 0.4425], ["C", 0.5, 1.0, 0.4425], ["C", 0.6667, 0.3333, 0.4425], ["C", 0.8333, 0.6667, 0.4425], ["C", 0.8333, 0.1667, 0.4425], ["Si", 1.0, 0.5, 0.399], ["Si", 0.1667, 0.8333, 0.399], ["Si", 0.0, 0.0, 0.399], ["Si", 0.1667, 0.3333, 0.399], ["Si", 0.3333, 0.6667, 0.399], ["Si", 0.3333, 0.1667, 0.399], ["Si", 0.5, 0.5, 0.399], ["Si", 0.6667, 0.8333, 0.399], ["Si", 0.5, 1.0, 0.399], ["Si", 0.6667, 0.3333, 0.399], ["Si", 0.8333, 0.6667, 0.399], ["Si", 0.8333, 0.1667, 0.399], ["C", 0.1667, 0.6667, 0.3844], ["C", 0.3333, 0.0, 0.3844], ["C", 0.1667, 0.1667, 0.3844], ["C", 0.3333, 0.5, 0.3844], ["C", 0.5, 0.8333, 0.3844], ["C", 0.5, 0.3333, 0.3844], ["C", 0.6667, 0.6667, 0.3844], ["C", 0.8333, 0.0, 0.3844], ["C", 0.6667, 0.1667, 0.3844], ["C", 0.8333, 0.5, 0.3844], ["C", 0.0, 0.8333, 0.3844], ["C", 0.0, 0.3333, 0.3844], ["H", 0.1667, 0.6667, 0.3598], ["H", 0.3333, 0.0, 0.3598], ["H", 0.1667, 0.1667, 0.3598], ["H", 0.3333, 0.5, 0.3598], ["H", 0.5, 0.8333, 0.3598], ["H", 0.5, 0.3333, 0.3598], ["H", 0.6667, 0.6667, 0.3598], ["H", 0.8333, 0.0, 0.3598], ["H", 0.6667, 0.1667, 0.3598], ["H", 0.8333, 0.5, 0.3598], ["H", 0.0, 0.8333, 0.3598], ["H", 0.0, 0.3333, 0.3598], ["Si", 0.9985, 0.4977, 0.0004], ["Si", 0.1625, 0.8332, 0.9985], ["Si", 0.9963, 0.9965, 0.9996], ["Si", 0.1673, 0.332, 0.0012], ["Si", 0.3322, 0.6684, 0.0003], ["Si", 0.334, 0.1663, 0.9989], ["Si", 0.4975, 0.5016, 0.9988], ["Si", 0.6649, 0.8335, 0.0007], ["Si", 0.4987, 0.0003, 0.9999], ["Si", 0.6656, 0.332, 0.0019], ["Si", 0.8312, 0.6652, 0.9995], ["Si", 0.8313, 0.1641, 0.0002], ["C", 0.1645, 0.6669, 0.0136], ["C", 0.3306, 0.9983, 0.0137], ["C", 0.1659, 0.1638, 0.0137], ["C", 0.3327, 0.5014, 0.0145], ["C", 0.4983, 0.8337, 0.0145], ["C", 0.4987, 0.3349, 0.0139], ["C", 0.6653, 0.6659, 0.0138], ["C", 0.8322, 0.9994, 0.0147], ["C", 0.6659, 0.1655, 0.0149], ["C", 0.833, 0.4996, 0.0145], ["C", 0.9975, 0.8314, 0.0142], ["C", 0.9986, 0.3317, 0.0145], ["Si", 0.1662, 0.6669, 0.0576], ["Si", 0.3324, 0.9994, 0.0574], ["Si", 0.1666, 0.1655, 0.0575], ["Si", 0.3336, 0.5005, 0.0579], ["Si", 0.4995, 0.8334, 0.0579], ["Si", 0.4994, 0.3338, 0.0576], ["Si", 0.6664, 0.6663, 0.0576], ["Si", 0.8333, 0.9999, 0.0579], ["Si", 0.6666, 0.1661, 0.0581], ["Si", 0.8335, 0.5002, 0.058], ["Si", 0.9997, 0.833, 0.0576], ["Si", 0.9994, 0.3329, 0.058], ["C", 0.1667, 0.5, 0.0723], ["C", 0.3333, 0.8333, 0.0723], ["C", 0.1667, 1.0, 0.0723], ["C", 0.3333, 0.3333, 0.0723], ["C", 0.5, 0.6667, 0.0723], ["C", 0.5, 0.1667, 0.0723], ["C", 0.6667, 0.5, 0.0723], ["C", 0.8333, 0.8333, 0.0723], ["C", 0.6667, 1.0, 0.0723], ["C", 0.8333, 0.3333, 0.0723], ["C", 0.0, 0.6667, 0.0723], ["C", 0.0, 0.1667, 0.0723], ["Si", 0.1667, 0.5, 0.1159], ["Si", 0.3333, 0.8333, 0.1159], ["Si", 0.1667, 1.0, 0.1159], ["Si", 0.3333, 0.3333, 0.1159], ["Si", 0.5, 0.6667, 0.1159], ["Si", 0.5, 0.1667, 0.1159], ["Si", 0.6667, 0.5, 0.1159], ["Si", 0.8333, 0.8333, 0.1159], ["Si", 0.6667, 1.0, 0.1159], ["Si", 0.8333, 0.3333, 0.1159], ["Si", 0.0, 0.6667, 0.1159], ["Si", 0.0, 0.1667, 0.1159], ["C", 0.1667, 0.6667, 0.1304], ["C", 0.3333, 0.0, 0.1304], ["C", 0.1667, 0.1667, 0.1304], ["C", 0.3333, 0.5, 0.1304], ["C", 0.5, 0.8333, 0.1304], ["C", 0.5, 0.3333, 0.1304], ["C", 0.6667, 0.6667, 0.1304], ["C", 0.8333, 0.0, 0.1304], ["C", 0.6667, 0.1667, 0.1304], ["C", 0.8333, 0.5, 0.1304], ["C", 0.0, 0.8333, 0.1304], ["C", 0.0, 0.3333, 0.1304], ["Si", 0.1667, 0.6667, 0.1739], ["Si", 0.3333, 0.0, 0.1739], ["Si", 0.1667, 0.1667, 0.1739], ["Si", 0.3333, 0.5, 0.1739], ["Si", 0.5, 0.8333, 0.1739], ["Si", 0.5, 0.3333, 0.1739], ["Si", 0.6667, 0.6667, 0.1739], ["Si", 0.8333, 0.0, 0.1739], ["Si", 0.6667, 0.1667, 0.1739], ["Si", 0.8333, 0.5, 0.1739], ["Si", 0.0, 0.8333, 0.1739], ["Si", 0.0, 0.3333, 0.1739], ["C", 1.0, 0.5, 0.1882], ["C", 0.1667, 0.8333, 0.1882], ["C", 0.0, 0.0, 0.1882], ["C", 0.1667, 0.3333, 0.1882], ["C", 0.3333, 0.6667, 0.1882], ["C", 0.3333, 0.1667, 0.1882], ["C", 0.5, 0.5, 0.1882], ["C", 0.6667, 0.8333, 0.1882], ["C", 0.5, 1.0, 0.1882], ["C", 0.6667, 0.3333, 0.1882], ["C", 0.8333, 0.6667, 0.1882], ["C", 0.8333, 0.1667, 0.1882], ["Si", 1.0, 0.5, 0.2318], ["Si", 0.1667, 0.8333, 0.2318], ["Si", 0.0, 0.0, 0.2318], ["Si", 0.1667, 0.3333, 0.2318], ["Si", 0.3333, 0.6667, 0.2318], ["Si", 0.3333, 0.1667, 0.2318], ["Si", 0.5, 0.5, 0.2318], ["Si", 0.6667, 0.8333, 0.2318], ["Si", 0.5, 1.0, 0.2318], ["Si", 0.6667, 0.3333, 0.2318], ["Si", 0.8333, 0.6667, 0.2318], ["Si", 0.8333, 0.1667, 0.2318], ["C", 0.1667, 0.6667, 0.2463], ["C", 0.3333, 0.0, 0.2463], ["C", 0.1667, 0.1667, 0.2463], ["C", 0.3333, 0.5, 0.2463], ["C", 0.5, 0.8333, 0.2463], ["C", 0.5, 0.3333, 0.2463], ["C", 0.6667, 0.6667, 0.2463], ["C", 0.8333, 0.0, 0.2463], ["C", 0.6667, 0.1667, 0.2463], ["C", 0.8333, 0.5, 0.2463], ["C", 0.0, 0.8333, 0.2463], ["C", 0.0, 0.3333, 0.2463], ["H", 0.1667, 0.6667, 0.271], ["H", 0.3333, 0.0, 0.271], ["H", 0.1667, 0.1667, 0.271], ["H", 0.3333, 0.5, 0.271], ["H", 0.5, 0.8333, 0.271], ["H", 0.5, 0.3333, 0.271], ["H", 0.6667, 0.6667, 0.271], ["H", 0.8333, 0.0, 0.271], ["H", 0.6667, 0.1667, 0.271], ["H", 0.8333, 0.5, 0.271], ["H", 0.0, 0.8333, 0.271], ["H", 0.0, 0.3333, 0.271], ["O", 0.3977, 0.5149, 0.8032], ["O", 0.896, 0.3757, 0.9088], ["Zr", 0.8618, 0.871, 0.8002], ["O", 0.8353, 0.1613, 0.9619], ["Zr", 0.6469, 0.7477, 0.8707], ["O", 0.5645, 0.6219, 0.7374], ["O", 0.3303, 0.6746, 0.962], ["O", 0.4732, 0.5381, 0.8831], ["O", 0.8189, 0.3251, 0.7844], ["O", 0.9786, 0.7893, 0.7835], ["O", 0.8542, 0.687, 0.6677], ["O", 0.5461, 0.1074, 0.7803], ["Zr", 0.391, 0.1174, 0.7468], ["O", 0.4919, 0.9971, 0.667], ["O", 0.5347, 0.7948, 0.9081], ["Zr", 0.1795, 0.8375, 0.7965], ["O", 0.0143, 0.1516, 0.7252], ["Zr", 0.9127, 0.2092, 0.7586], ["O", 0.3383, 0.2693, 0.7335], ["Sc", 0.7396, 0.2583, 0.8762], ["O", 0.1375, 0.6846, 0.7182], ["O", 0.3823, 0.0791, 0.895], ["O", 0.2046, 0.5011, 0.9157], ["O", 0.3172, 0.6718, 0.6713], ["O", 0.6272, 0.0793, 0.9082], ["O", 0.7784, 0.3898, 0.8389], ["O", 0.8567, 0.8405, 0.7176], ["O", 0.8131, 0.1465, 0.6682], ["O", 0.8193, 0.588, 0.7224], ["Sc", 0.197, 0.1765, 0.6976], ["O", 0.786, 0.8025, 0.9088], ["O", 0.7781, 0.9918, 0.7801], ["O", 0.3531, 0.1705, 0.9613], ["O", 0.6417, 0.3484, 0.9056], ["O", 0.0715, 0.971, 0.8901], ["Sc", 0.7569, 0.4191, 0.75], ["O", 0.4545, 0.9758, 0.7263], ["O", 0.2704, 0.0412, 0.7832], ["O", 0.1929, 0.9754, 0.7191], ["Zr", 0.962, 0.0953, 0.8664], ["Zr", 0.115, 0.4843, 0.7038], ["O", 0.6685, 0.3299, 0.9638], ["Zr", 0.0221, 0.3201, 0.9339], ["Zr", 0.3225, 0.6509, 0.8154], ["O", 0.6013, 0.262, 0.7263], ["Zr", 0.8494, 0.0053, 0.6979], ["O", 0.1622, 0.3358, 0.6718], ["O", 0.2482, 0.9008, 0.8394], ["O", 0.1127, 0.6166, 0.8082], ["O", 0.5679, 0.1109, 0.8478], ["Zr", 0.4056, 0.4556, 0.7574], ["O", 0.7262, 0.0597, 0.7262], ["Sc", 0.5659, 0.9528, 0.7637], ["O", 0.3325, 0.1713, 0.6682], ["O", 0.1901, 0.2315, 0.8683], ["O", 0.1578, 0.8319, 0.6669], ["O", 0.4709, 0.7712, 0.847], ["O", 0.0049, 0.4971, 0.6677], ["O", 0.6604, 0.8384, 0.9633], ["O", 0.9246, 0.3654, 0.7277], ["O", 0.5275, 0.5122, 0.6693], ["O", 0.5698, 0.3782, 0.7774], ["Zr", 0.9808, 0.8477, 0.9283], ["O", 0.2518, 0.4784, 0.7368], ["O", 0.1674, 0.332, 0.9639], ["Zr", 0.468, 0.9261, 0.8774], ["O", 0.9415, 0.1266, 0.9123], ["O", 0.2893, 0.7996, 0.8985], ["O", 0.507, 0.0142, 0.9624], ["O", 0.1483, 0.826, 0.9603], ["O", 0.9834, 0.9797, 0.962], ["Zr", 0.5936, 0.2612, 0.8138], ["O", 0.7214, 0.7316, 0.8297], ["Zr", 0.0123, 0.7776, 0.7049], ["Zr", 0.731, 0.9735, 0.9281], ["O", 0.0056, 0.0035, 0.8294], ["O", 0.0122, 0.0163, 0.6687], ["O", 0.6828, 0.8265, 0.6706], ["O", 0.3656, 0.8075, 0.7831], ["Zr", 0.9767, 0.4018, 0.8205], ["O", 0.0468, 0.2972, 0.7927], ["O", 0.4888, 0.5123, 0.9608], ["O", 0.6749, 0.319, 0.667], ["O", 0.9797, 0.6656, 0.9126], ["Zr", 0.2503, 0.0655, 0.8626], ["O", 0.8325, 0.6561, 0.9616], ["O", 0.1988, 0.476, 0.8427], ["O", 0.4133, 0.2611, 0.8367], ["Sc", 0.1685, 0.6804, 0.9308], ["Zr", 0.8129, 0.4834, 0.9319], ["Zr", 0.6443, 0.1573, 0.6945], ["O", 0.9171, 0.249, 0.8544], ["Zr", 0.4124, 0.5928, 0.9293], ["O", 0.9941, 0.4891, 0.9616], ["Zr", 0.6786, 0.6425, 0.6993], ["Zr", 0.5023, 0.1654, 0.9344], ["O", 0.7402, 0.9653, 0.8708], ["Zr", 0.345, 0.4058, 0.8488], ["Sc", 0.3172, 0.8393, 0.6943]]}, "definitions": "The barrier for holes is the channel's valence edge less the insulator's, and that for electrons is the insulator's conduction edge less the channel's. By our own rule, the glass's valence edge passes over one filled level for every 20 anions, which in oxides usually puts it 0.2 to 0.7 eV under the highest, and with nitrogen can put it further. Its conduction edge passes over up to as many empty levels that are spread over fewer than ten atoms.", "run_times": ["r²SCAN and HSE06 on the channel's crystal (8 atoms): 8 s on 16 vCPUs (Intel Xeon).", "melt, quench and vibrations of the glass with PET-MAD, 6 runs (87 atoms): 1,671 to 1,768 s each on 4 vCPUs (AMD EPYC).", "r²SCAN relaxation of the glass in the DFT code, 6 runs (87 atoms): 64 to 250 s each on 16 vCPUs (AMD EPYC, Intel Xeon).", "levels of the glass in the DFT code, once with HSE06 and twice with dielectric-dependent PBE0, 6 runs (87 atoms): 143 to 413 s each on 16 vCPUs (AMD EPYC).", "melt and quench of the insulator on the channel with PET-MAD, 10 runs (267 atoms): 776 to 1,141 s each on 16 vCPUs (AMD EPYC, Intel Xeon).", "r²SCAN relaxation of the stack in the DFT code, 10 runs (363 atoms): 185 to 467 s each on 16 vCPUs (AMD EPYC, Intel Xeon)."]}